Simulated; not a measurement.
{"formula": "Sr2CeZrO6", "space_group": "P2_1/c", "property": "spin–orbit splittings at the band edges", "method": {"name": "r²SCAN with spin–orbit coupling", "program": "dft", "known_error": "In our tests on 11 semiconductors with no atom heavier than tellurium, r²SCAN's split-off energies were typically 5% under the measured ones (in Carrier and Wei, arXiv:cond-mat/0403409), while its gaps are usually too narrow, and its spin splittings have had only one test against measurement (Sakano et al., arXiv:1205.3005)."}, "notes": ["The bands, and so the gap, were made self-consistent with spin–orbit coupling, with no atom moved.", "The crystal has an inversion, which with time reversal keeps every level twofold, so no band's spins are split.", "Coordinates of k are in the reciprocal axes of the conventional cell.", "The remaining notes are on the crystal's structure and ground state.", "The gap in r²SCAN is typically 20 to 30% too narrow, by our tests."], "structure": {"cell": {"a": 5.901, "b": 6.015, "c": 10.251, "beta": 124.98}, "sites": [["Sr", "4e", 0.2606, 0.0423, 0.7496], ["Ce", "2a", 0, 0, 0], ["Zr", "2d", 0.5, 0, 0.5], ["O", "4e", 0.165, 0.0329, 0.2587], ["O", "4e", 0.2636, 0.6993, 0.0488], ["O", "4e", 0.3543, 0.2146, 0.0515]], "relaxed_in": "r²SCAN", "starting_structure": "a calculated one from the Alexandria database"}, "values": {"r²SCAN_gap_without_the_coupling_eV": 2.68, "r²SCAN_gap_with_the_coupling_eV": 2.59, "valence_top_at": "near k = (0.5, 0.42, 0)", "conduction_bottom_at": "zone-boundary point k = (0.5, 0, 0)", "valence_spin_splitting_meV": 0, "valence_spin_splitting_coefficient_α_eV_Å": 0, "conduction_spin_splitting_meV": 0, "conduction_spin_splitting_coefficient_α_eV_Å": 0}, "ground_state": {"method": "r²SCAN", "program": "dft", "energy_above_hull_meV_per_atom": 23, "magnetic_order": "none"}, "notes_on_the_results": {"notes": ["Without the coupling, neither edge is a threefold level that lies clear of the other bands, so no split-off energy is given."]}, "run_times": {"this_property": ["r²SCAN+SOC single point with band energies (20 atoms, 36 k-points, with a search for the band edges over many further k-points): 28 s on 16 vCPUs (Intel Xeon)."]}}